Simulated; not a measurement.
{"material": "amorphous Ga₀.₇Hf₀.₃O₁.₆₅ on GaN", "family": "amorphous insulators on GaN and silicon carbide", "design": {"channel": "GaN", "host": "Ga", "guest": "Hf", "share": 0.3, "nitrogen": 0}, "what": "one periodic stack of amorphous Ga₀.₇Hf₀.₃O₁.₆₅ and GaN(0001), with two interfaces", "formula": "Ga152Hf14H18N120O85", "method": "Quenched from the melt with the learned potential PET-MAD, and partly relaxed in r²SCAN with the channel's inner planes held. The barriers use this stack's line-up, HSE06 edges for the channel, and dielectric-dependent PBE0 edges for the vibrating glass. The channel is two mirrored halves, whose backs are capped with hydrogen and face each other across a gap.", "check_against_measurements": {"summary": "Barriers for holes were compared with 18 photoemission values from three groups, mostly of simple oxides on GaN. A change of insulator within one group's values was 0.63 eV off, against 1.03 eV for predicting no change, but among the metal oxides alone it was hardly better than predicting no change. Barriers for electrons failed the same check (1.6 eV off, no better than no change), and oxynitrides, the interface's own dipole and the other properties are unchecked.", "properties": {"barrier for holes": {"bar": "missed, with an error in a change of 0.63 eV, where 0.5 was allowed and predicting no change gives 1.03", "least_change_taken_as_resolved": "0.65 eV"}}, "failed": {"barrier for electrons": "an error in a change of 1.63 eV, against a bar of 0.50 and 1.60 for predicting no change"}}, "known_limit": "Against 12 measured cases on GaN and SiC, ten of this method's conduction edges were within about 0.8 eV, as often high as low. MgO's was about 3 eV too low, and that of an oxide of Al and Ti 1.5 eV too high. So a change in the barrier for electrons between insulators was no better than predicting none.", "caveats": ["By our own rule, a cell is partly crystallised if its cations' strongest Bragg peak is over half a perfect crystal's. Glassy ones have 0.15 to 0.4 of it, and some lie between.", "The hybrid's gaps of these glasses can miss those of real films by about 2 eV either way. Silica's is 9.9 eV against a measured 8.9 (Afanas'ev and Stesmans, 2000), and MgO's barriers on GaN are 2.3 eV for holes and 0.1 for electrons, against a measured 1.2 and 2.8 (Supardan and colleagues, 2019)."], "against_photoemission": "This very pair wasn't compared. In the check's Ga₂O₃ on GaN, the insulator's conduction edge over the channel's valence edge is 0.38 eV below one group's measured value, and the barrier for holes is within 0.1 eV of one group's measured value. This design may miss by another amount.", "quench_ps": 13.8, "partly_crystallised": false, "strongest_bragg_peak_of_the_cations": 0.239, "barriers_ev": {"electrons": 0.767, "holes": 1.363}, "r2scan_gap_at_one_k_point_ev": 2.365, "largest_force_left_ev_angstrom": 0.088, "structure_from_learned_potential": {"lattice_angstrom": [[9.567, 5.524, 0.0], [-9.567, 5.524, 0.0], [0.0, 0.0, 46.288]], "sites_fractional": [["Ga", 0.9976, 0.5033, 0.6066], ["Ga", 0.163, 0.8329, 0.6062], ["Ga", 0.9956, 0.9998, 0.6079], ["Ga", 0.1665, 0.3385, 0.607], ["Ga", 0.3348, 0.671, 0.6057], ["Ga", 0.3333, 0.1685, 0.6052], ["Ga", 0.4943, 0.5002, 0.6048], ["Ga", 0.6639, 0.8356, 0.6044], ["Ga", 0.4949, 0.0013, 0.6057], ["Ga", 0.6613, 0.3346, 0.607], ["Ga", 0.8292, 0.664, 0.6054], ["Ga", 0.8304, 0.1711, 0.606], ["N", 0.1653, 0.6676, 0.5927], ["N", 0.3286, 0.9989, 0.5918], ["N", 0.1638, 0.1686, 0.5939], ["N", 0.3291, 0.5028, 0.5915], ["N", 0.4987, 0.8376, 0.5916], ["N", 0.4988, 0.3353, 0.5915], ["N", 0.6633, 0.667, 0.592], ["N", 0.8317, 0.0046, 0.5924], ["N", 0.6618, 0.1684, 0.5927], ["N", 0.8293, 0.4978, 0.5925], ["N", 0.9966, 0.8327, 0.5926], ["N", 0.9991, 0.3366, 0.5926], ["Ga", 0.1665, 0.6667, 0.5503], ["Ga", 0.3327, 0.9995, 0.5499], ["Ga", 0.1659, 0.1669, 0.5509], ["Ga", 0.3324, 0.5002, 0.5498], ["Ga", 0.4997, 0.8339, 0.5497], ["Ga", 0.5004, 0.3335, 0.5498], ["Ga", 0.6662, 0.6665, 0.5499], ["Ga", 0.8337, 0.0011, 0.5503], ["Ga", 0.6661, 0.167, 0.5503], ["Ga", 0.8327, 0.4993, 0.5502], ["Ga", 0.9999, 0.8336, 0.5504], ["Ga", 0.0003, 0.334, 0.5504], ["N", 0.0, 0.5, 0.5362], ["N", 0.1667, 0.8333, 0.5362], ["N", 0.0, 0.0, 0.5362], ["N", 0.1667, 0.3333, 0.5362], ["N", 0.3333, 0.6667, 0.5362], ["N", 0.3333, 0.1667, 0.5362], ["N", 0.5, 0.5, 0.5362], ["N", 0.6667, 0.8333, 0.5362], ["N", 0.5, 0.0, 0.5362], ["N", 0.6667, 0.3333, 0.5362], ["N", 0.8333, 0.6667, 0.5362], ["N", 0.8333, 0.1667, 0.5362], ["Ga", 0.0, 0.5, 0.4939], ["Ga", 0.1667, 0.8333, 0.4939], ["Ga", 0.0, 0.0, 0.4939], ["Ga", 0.1667, 0.3333, 0.4939], ["Ga", 0.3333, 0.6667, 0.4939], ["Ga", 0.3333, 0.1667, 0.4939], ["Ga", 0.5, 0.5, 0.4939], ["Ga", 0.6667, 0.8333, 0.4939], ["Ga", 0.5, 0.0, 0.4939], ["Ga", 0.6667, 0.3333, 0.4939], ["Ga", 0.8333, 0.6667, 0.4939], ["Ga", 0.8333, 0.1667, 0.4939], ["N", 0.1667, 0.6667, 0.4801], ["N", 0.3333, 1.0, 0.4801], ["N", 0.1667, 0.1667, 0.4801], ["N", 0.3333, 0.5, 0.4801], ["N", 0.5, 0.8333, 0.4801], ["N", 0.5, 0.3333, 0.4801], ["N", 0.6667, 0.6667, 0.4801], ["N", 0.8333, 1.0, 0.4801], ["N", 0.6667, 0.1667, 0.4801], ["N", 0.8333, 0.5, 0.4801], ["N", 0.0, 0.8333, 0.4801], ["N", 1.0, 0.3333, 0.4801], ["Ga", 0.1667, 0.6667, 0.4378], ["Ga", 0.3333, 1.0, 0.4378], ["Ga", 0.1667, 0.1667, 0.4378], ["Ga", 0.3333, 0.5, 0.4378], ["Ga", 0.5, 0.8333, 0.4378], ["Ga", 0.5, 0.3333, 0.4378], ["Ga", 0.6667, 0.6667, 0.4378], ["Ga", 0.8333, 1.0, 0.4378], ["Ga", 0.6667, 0.1667, 0.4378], ["Ga", 0.8333, 0.5, 0.4378], ["Ga", 0.0, 0.8333, 0.4378], ["Ga", 1.0, 0.3333, 0.4378], ["N", 0.0, 0.5, 0.424], ["N", 0.1667, 0.8333, 0.424], ["N", 0.0, 0.0, 0.424], ["N", 0.1667, 0.3333, 0.424], ["N", 0.3333, 0.6667, 0.424], ["N", 0.3333, 0.1667, 0.424], ["N", 0.5, 0.5, 0.424], ["N", 0.6667, 0.8333, 0.424], ["N", 0.5, 0.0, 0.424], ["N", 0.6667, 0.3333, 0.424], ["N", 0.8333, 0.6667, 0.424], ["N", 0.8333, 0.1667, 0.424], ["Ga", 0.0, 0.5, 0.3817], ["Ga", 0.1667, 0.8333, 0.3817], ["Ga", 0.0, 0.0, 0.3817], ["Ga", 0.1667, 0.3333, 0.3817], ["Ga", 0.3333, 0.6667, 0.3817], ["Ga", 0.3333, 0.1667, 0.3817], ["Ga", 0.5, 0.5, 0.3817], ["Ga", 0.6667, 0.8333, 0.3817], ["Ga", 0.5, 0.0, 0.3817], ["Ga", 0.6667, 0.3333, 0.3817], ["Ga", 0.8333, 0.6667, 0.3817], ["Ga", 0.8333, 0.1667, 0.3817], ["N", 0.1667, 0.6667, 0.3679], ["N", 0.3333, 1.0, 0.3679], ["N", 0.1667, 0.1667, 0.3679], ["N", 0.3333, 0.5, 0.3679], ["N", 0.5, 0.8333, 0.3679], ["N", 0.5, 0.3333, 0.3679], ["N", 0.6667, 0.6667, 0.3679], ["N", 0.8333, 1.0, 0.3679], ["N", 0.6667, 0.1667, 0.3679], ["N", 0.8333, 0.5, 0.3679], ["N", 0.0, 0.8333, 0.3679], ["N", 1.0, 0.3333, 0.3679], ["H", 0.3333, 1.0, 0.3459], ["H", 0.1667, 0.1667, 0.3459], ["H", 0.3333, 0.5, 0.3459], ["H", 0.5, 0.8333, 0.3459], ["H", 0.6667, 0.6667, 0.3459], ["H", 0.6667, 0.1667, 0.3459], ["H", 0.8333, 0.5, 0.3459], ["H", 0.0, 0.8333, 0.3459], ["H", 1.0, 0.3333, 0.3459], ["Ga", 0.0029, 0.4936, 0.9986], ["Ga", 0.1676, 0.832, 0.0022], ["Ga", 0.9973, 0.9968, 0.0003], ["Ga", 0.1748, 0.3313, 0.9987], ["Ga", 0.3378, 0.6654, 0.0004], ["Ga", 0.3367, 0.1666, 0.0021], ["Ga", 0.508, 0.4985, 0.9994], ["Ga", 0.6675, 0.8326, 0.9996], ["Ga", 0.4989, 0.9941, 0.9999], ["Ga", 0.6738, 0.3279, 0.9997], ["Ga", 0.8332, 0.6585, 0.0022], ["Ga", 0.8376, 0.1611, 0.9989], ["N", 0.1676, 0.6631, 0.013], ["N", 0.3351, 0.9988, 0.0147], ["N", 0.1662, 0.1628, 0.0134], ["N", 0.3395, 0.4985, 0.0135], ["N", 0.4997, 0.8304, 0.0146], ["N", 0.5069, 0.3309, 0.0142], ["N", 0.6693, 0.6666, 0.0138], ["N", 0.8337, 0.9967, 0.0143], ["N", 0.6686, 0.1591, 0.0129], ["N", 0.8388, 0.4947, 0.0146], ["N", 0.9991, 0.831, 0.0143], ["N", 0.0056, 0.329, 0.0132], ["Ga", 0.1664, 0.6654, 0.0558], ["Ga", 0.3342, 0.0001, 0.0565], ["Ga", 0.1661, 0.1665, 0.056], ["Ga", 0.3343, 0.4997, 0.0557], ["Ga", 0.5, 0.8331, 0.0562], ["Ga", 0.5017, 0.3337, 0.0561], ["Ga", 0.6665, 0.6669, 0.0559], ["Ga", 0.8331, 0.9998, 0.0561], ["Ga", 0.6671, 0.1656, 0.0555], ["Ga", 0.8344, 0.4989, 0.0563], ["Ga", 0.9996, 0.8334, 0.0564], ["Ga", 0.0008, 0.3327, 0.0554], ["N", 0.0, 0.5, 0.0699], ["N", 0.1667, 0.8333, 0.0699], ["N", 0.0, 0.0, 0.0699], ["N", 0.1667, 0.3333, 0.0699], ["N", 0.3333, 0.6667, 0.0699], ["N", 0.3333, 0.1667, 0.0699], ["N", 0.5, 0.5, 0.0699], ["N", 0.6667, 0.8333, 0.0699], ["N", 0.5, 0.0, 0.0699], ["N", 0.6667, 0.3333, 0.0699], ["N", 0.8333, 0.6667, 0.0699], ["N", 0.8333, 0.1667, 0.0699], ["Ga", 0.0, 0.5, 0.1122], ["Ga", 0.1667, 0.8333, 0.1122], ["Ga", 0.0, 0.0, 0.1122], ["Ga", 0.1667, 0.3333, 0.1122], ["Ga", 0.3333, 0.6667, 0.1122], ["Ga", 0.3333, 0.1667, 0.1122], ["Ga", 0.5, 0.5, 0.1122], ["Ga", 0.6667, 0.8333, 0.1122], ["Ga", 0.5, 0.0, 0.1122], ["Ga", 0.6667, 0.3333, 0.1122], ["Ga", 0.8333, 0.6667, 0.1122], ["Ga", 0.8333, 0.1667, 0.1122], ["N", 0.1667, 0.6667, 0.126], ["N", 0.3333, 1.0, 0.126], ["N", 0.1667, 0.1667, 0.126], ["N", 0.3333, 0.5, 0.126], ["N", 0.5, 0.8333, 0.126], ["N", 0.5, 0.3333, 0.126], ["N", 0.6667, 0.6667, 0.126], ["N", 0.8333, 1.0, 0.126], ["N", 0.6667, 0.1667, 0.126], ["N", 0.8333, 0.5, 0.126], ["N", 0.0, 0.8333, 0.126], ["N", 1.0, 0.3333, 0.126], ["Ga", 0.1667, 0.6667, 0.1683], ["Ga", 0.3333, 1.0, 0.1683], ["Ga", 0.1667, 0.1667, 0.1683], ["Ga", 0.3333, 0.5, 0.1683], ["Ga", 0.5, 0.8333, 0.1683], ["Ga", 0.5, 0.3333, 0.1683], ["Ga", 0.6667, 0.6667, 0.1683], ["Ga", 0.8333, 1.0, 0.1683], ["Ga", 0.6667, 0.1667, 0.1683], ["Ga", 0.8333, 0.5, 0.1683], ["Ga", 0.0, 0.8333, 0.1683], ["Ga", 1.0, 0.3333, 0.1683], ["N", 0.0, 0.5, 0.1822], ["N", 0.1667, 0.8333, 0.1822], ["N", 0.0, 0.0, 0.1822], ["N", 0.1667, 0.3333, 0.1822], ["N", 0.3333, 0.6667, 0.1822], ["N", 0.3333, 0.1667, 0.1822], ["N", 0.5, 0.5, 0.1822], ["N", 0.6667, 0.8333, 0.1822], ["N", 0.5, 0.0, 0.1822], ["N", 0.6667, 0.3333, 0.1822], ["N", 0.8333, 0.6667, 0.1822], ["N", 0.8333, 0.1667, 0.1822], ["Ga", 0.0, 0.5, 0.2244], ["Ga", 0.1667, 0.8333, 0.2244], ["Ga", 0.0, 0.0, 0.2244], ["Ga", 0.1667, 0.3333, 0.2244], ["Ga", 0.3333, 0.6667, 0.2244], ["Ga", 0.3333, 0.1667, 0.2244], ["Ga", 0.5, 0.5, 0.2244], ["Ga", 0.6667, 0.8333, 0.2244], ["Ga", 0.5, 0.0, 0.2244], ["Ga", 0.6667, 0.3333, 0.2244], ["Ga", 0.8333, 0.6667, 0.2244], ["Ga", 0.8333, 0.1667, 0.2244], ["N", 0.1667, 0.6667, 0.2383], ["N", 0.3333, 1.0, 0.2383], ["N", 0.1667, 0.1667, 0.2383], ["N", 0.3333, 0.5, 0.2383], ["N", 0.5, 0.8333, 0.2383], ["N", 0.5, 0.3333, 0.2383], ["N", 0.6667, 0.6667, 0.2383], ["N", 0.8333, 1.0, 0.2383], ["N", 0.6667, 0.1667, 0.2383], ["N", 0.8333, 0.5, 0.2383], ["N", 0.0, 0.8333, 0.2383], ["N", 1.0, 0.3333, 0.2383], ["H", 0.3333, 1.0, 0.2603], ["H", 0.1667, 0.1667, 0.2603], ["H", 0.3333, 0.5, 0.2603], ["H", 0.5, 0.8333, 0.2603], ["H", 0.6667, 0.6667, 0.2603], ["H", 0.6667, 0.1667, 0.2603], ["H", 0.8333, 0.5, 0.2603], ["H", 0.0, 0.8333, 0.2603], ["H", 1.0, 0.3333, 0.2603], ["O", 0.3255, 0.3279, 0.9026], ["O", 0.8936, 0.2106, 0.907], ["Ga", 0.9096, 0.0618, 0.9313], ["Ga", 0.2722, 0.9446, 0.8333], ["O", 0.4817, 0.6907, 0.7513], ["O", 0.4706, 0.9368, 0.7464], ["Ga", 0.5311, 0.8595, 0.6654], ["O", 0.145, 0.8082, 0.8082], ["O", 0.967, 0.6563, 0.6945], ["O", 0.4529, 0.964, 0.9605], ["O", 0.3093, 0.0322, 0.9076], ["O", 0.1629, 0.5371, 0.6876], ["Ga", 0.1511, 0.2978, 0.8912], ["Ga", 0.8637, 0.3226, 0.9379], ["O", 0.1452, 0.302, 0.8525], ["O", 0.728, 0.9621, 0.7943], ["O", 0.1591, 0.3684, 0.6471], ["O", 0.8475, 0.4532, 0.9138], ["Hf", 0.9952, 0.3544, 0.6706], ["O", 0.1312, 0.9342, 0.8557], ["Ga", 0.3218, 0.0048, 0.9469], ["Hf", 0.7253, 0.5124, 0.7753], ["O", 0.767, 0.6495, 0.7441], ["O", 0.8487, 0.6931, 0.8583], ["Ga", 0.9805, 0.816, 0.9489], ["O", 0.848, 0.6469, 0.9626], ["Ga", 0.2365, 0.6325, 0.8806], ["O", 0.4982, 0.0019, 0.6467], ["O", 0.4458, 0.4653, 0.6429], ["O", 0.3524, 0.6398, 0.8524], ["Hf", 0.5159, 0.1328, 0.738], ["O", 0.2342, 0.6614, 0.7509], ["Ga", 0.1765, 0.1009, 0.7207], ["Ga", 0.8007, 0.519, 0.673], ["O", 0.7852, 0.9248, 0.9025], ["O", 0.7211, 0.9082, 0.7376], ["O", 0.4722, 0.1969, 0.8611], ["O", 0.9709, 0.976, 0.6466], ["O", 0.4941, 0.1519, 0.6951], ["Ga", 0.3883, 0.3327, 0.9405], ["O", 0.2841, 0.2032, 0.6922], ["O", 0.0773, 0.6328, 0.8683], ["Ga", 0.3193, 0.5311, 0.6674], ["O", 0.7, 0.037, 0.8499], ["O", 0.1714, 0.4701, 0.905], ["O", 0.6616, 0.8294, 0.6446], ["O", 0.4855, 0.7434, 0.6978], ["Ga", 0.5292, 0.5416, 0.8256], ["Hf", 0.1285, 0.986, 0.7807], ["O", 0.5866, 0.3117, 0.7592], ["O", 0.7427, 0.6195, 0.9105], ["O", 0.9919, 0.5205, 0.6471], ["O", 0.1575, 0.8598, 0.9627], ["O", 0.1781, 0.8349, 0.6465], ["O", 0.0272, 0.4669, 0.9589], ["O", 0.4841, 0.4644, 0.7489], ["O", 0.6326, 0.1714, 0.8031], ["O", 0.5362, 0.4799, 0.9608], ["Ga", 0.9727, 0.7522, 0.8285], ["O", 0.368, 0.4731, 0.8013], ["O", 0.9464, 0.2428, 0.7102], ["O", 0.809, 0.6541, 0.6454], ["O", 0.3593, 0.1625, 0.6442], ["Hf", 0.9261, 0.628, 0.8907], ["O", 0.8184, 0.3666, 0.6901], ["O", 0.9652, 0.9696, 0.9595], ["O", 0.7174, 0.1763, 0.7392], ["O", 0.183, 0.205, 0.7874], ["Hf", 0.9464, 0.7913, 0.7214], ["Hf", 0.0722, 0.6316, 0.7769], ["Hf", 0.1329, 0.3328, 0.8123], ["O", 0.0707, 0.1104, 0.9058], ["O", 0.641, 0.4896, 0.6942], ["Ga", 0.8171, 0.8214, 0.6591], ["O", 0.1578, 0.522, 0.797], ["Hf", 0.6726, 0.714, 0.8857], ["O", 0.6462, 0.8528, 0.9615], ["O", 0.5455, 0.3823, 0.8082], ["O", 0.3649, 0.6909, 0.6455], ["O", 0.665, 0.0317, 0.686], ["O", 0.335, 0.1659, 0.9618], ["O", 0.1207, 0.9395, 0.6982], ["O", 0.2939, 0.8327, 0.6942], ["O", 0.5445, 0.3336, 0.9188], ["O", 0.411, 0.9269, 0.85], ["O", 0.3129, 0.1205, 0.7497], ["Ga", 0.7764, 0.0647, 0.7178], ["O", 0.4526, 0.7914, 0.7987], ["Ga", 0.1325, 0.9922, 0.8926], ["Hf", 0.2946, 0.0047, 0.6733], ["O", 0.0707, 0.8008, 0.7566], ["Ga", 0.1971, 0.4954, 0.9443], ["Ga", 0.484, 0.8074, 0.838], ["O", 0.0275, 0.0021, 0.7446], ["Ga", 0.6987, 0.4761, 0.9388], ["O", 0.4074, 0.4834, 0.6954], ["Ga", 0.5881, 0.8796, 0.7659], ["Ga", 0.4174, 0.9688, 0.8889], ["Ga", 0.3667, 0.769, 0.7234], ["Ga", 0.3434, 0.618, 0.7807], ["O", 0.831, 0.2158, 0.645], ["O", 0.7243, 0.3419, 0.9613], ["O", 0.3239, 0.7868, 0.9058], ["O", 0.6734, 0.6451, 0.7988], ["Ga", 0.7613, 0.8314, 0.8101], ["O", 0.636, 0.7672, 0.8424], ["O", 0.9366, 0.245, 0.8067], ["Hf", 0.4642, 0.3494, 0.6735], ["O", 0.6487, 0.3353, 0.6483], ["O", 0.5804, 0.006, 0.9071], ["Hf", 0.3969, 0.3132, 0.7752], ["Hf", 0.498, 0.8208, 0.9343], ["Ga", 0.8624, 0.3469, 0.7282], ["Ga", 0.7477, 0.0644, 0.887], ["O", 0.338, 0.6604, 0.9597], ["O", 0.8627, 0.1661, 0.9591], ["Ga", 0.481, 0.3405, 0.8828], ["O", 0.5499, 0.5103, 0.8634], ["O", 0.0213, 0.8184, 0.9107], ["Ga", 0.1301, 0.6824, 0.6738], ["O", 0.9512, 0.8908, 0.8071], ["O", 0.5154, 0.6905, 0.9076], ["O", 0.9012, 0.4826, 0.7546], ["O", 0.8951, 0.5943, 0.8022], ["O", 0.7846, 0.7805, 0.6973], ["Ga", 0.6559, 0.1771, 0.6663], ["Hf", 0.5801, 0.6298, 0.719], ["Ga", 0.5201, 0.2093, 0.8235], ["O", 0.2239, 0.3523, 0.9588], ["O", 0.3318, 0.0866, 0.8059], ["Ga", 0.7584, 0.1231, 0.8149]]}, "structure_after_r2scan": {"lattice_angstrom": [[9.567, 5.524, 0.0], [-9.567, 5.524, 0.0], [0.0, 0.0, 46.288]], "sites_fractional": [["Ga", 0.9991, 0.5038, 0.6068], ["Ga", 0.1637, 0.8326, 0.6055], ["Ga", 0.9975, 0.0009, 0.6072], ["Ga", 0.1677, 0.3394, 0.6068], ["Ga", 0.3359, 0.6717, 0.6058], ["Ga", 0.3333, 0.1711, 0.607], ["Ga", 0.4949, 0.4997, 0.6054], ["Ga", 0.6646, 0.8366, 0.6042], ["Ga", 0.4962, 0.0023, 0.6054], ["Ga", 0.6622, 0.3348, 0.6069], ["Ga", 0.8302, 0.6647, 0.6054], ["Ga", 0.8335, 0.1723, 0.6056], ["N", 0.1666, 0.6675, 0.5924], ["N", 0.33, 0.0022, 0.5924], ["N", 0.1654, 0.17, 0.5938], ["N", 0.3311, 0.5039, 0.5916], ["N", 0.4992, 0.8384, 0.5916], ["N", 0.4987, 0.3347, 0.5919], ["N", 0.6636, 0.6673, 0.5922], ["N", 0.8326, 0.005, 0.5921], ["N", 0.6639, 0.169, 0.5927], ["N", 0.8306, 0.4986, 0.5926], ["N", 0.9975, 0.8329, 0.5923], ["N", 0.0008, 0.3382, 0.5924], ["Ga", 0.1666, 0.6664, 0.5502], ["Ga", 0.3329, 0.0005, 0.5502], ["Ga", 0.1666, 0.1673, 0.5509], ["Ga", 0.3327, 0.5003, 0.5499], ["Ga", 0.4997, 0.834, 0.5497], ["Ga", 0.5, 0.3332, 0.5501], ["Ga", 0.6661, 0.6663, 0.55], ["Ga", 0.8338, 0.0012, 0.5501], ["Ga", 0.6664, 0.1672, 0.5503], ["Ga", 0.833, 0.4995, 0.5503], ["Ga", 0.9998, 0.8335, 0.5502], ["Ga", 0.0007, 0.3344, 0.5503], ["N", 0.0, 0.5, 0.5362], ["N", 0.1667, 0.8333, 0.5362], ["N", 0.0, 0.0, 0.5362], ["N", 0.1667, 0.3333, 0.5362], ["N", 0.3333, 0.6667, 0.5362], ["N", 0.3333, 0.1667, 0.5362], ["N", 0.5, 0.5, 0.5362], ["N", 0.6667, 0.8333, 0.5362], ["N", 0.5, 0.0, 0.5362], ["N", 0.6667, 0.3333, 0.5362], ["N", 0.8333, 0.6667, 0.5362], ["N", 0.8333, 0.1667, 0.5362], ["Ga", 0.0, 0.5, 0.4939], ["Ga", 0.1667, 0.8333, 0.4939], ["Ga", 0.0, 0.0, 0.4939], ["Ga", 0.1667, 0.3333, 0.4939], ["Ga", 0.3333, 0.6667, 0.4939], ["Ga", 0.3333, 0.1667, 0.4939], ["Ga", 0.5, 0.5, 0.4939], ["Ga", 0.6667, 0.8333, 0.4939], ["Ga", 0.5, 0.0, 0.4939], ["Ga", 0.6667, 0.3333, 0.4939], ["Ga", 0.8333, 0.6667, 0.4939], ["Ga", 0.8333, 0.1667, 0.4939], ["N", 0.1667, 0.6667, 0.4801], ["N", 0.3333, 1.0, 0.4801], ["N", 0.1667, 0.1667, 0.4801], ["N", 0.3333, 0.5, 0.4801], ["N", 0.5, 0.8333, 0.4801], ["N", 0.5, 0.3333, 0.4801], ["N", 0.6667, 0.6667, 0.4801], ["N", 0.8333, 1.0, 0.4801], ["N", 0.6667, 0.1667, 0.4801], ["N", 0.8333, 0.5, 0.4801], ["N", 0.0, 0.8333, 0.4801], ["N", 1.0, 0.3333, 0.4801], ["Ga", 0.1667, 0.6667, 0.4378], ["Ga", 0.3333, 1.0, 0.4378], ["Ga", 0.1667, 0.1667, 0.4378], ["Ga", 0.3333, 0.5, 0.4378], ["Ga", 0.5, 0.8333, 0.4378], ["Ga", 0.5, 0.3333, 0.4378], ["Ga", 0.6667, 0.6667, 0.4378], ["Ga", 0.8333, 1.0, 0.4378], ["Ga", 0.6667, 0.1667, 0.4378], ["Ga", 0.8333, 0.5, 0.4378], ["Ga", 0.0, 0.8333, 0.4378], ["Ga", 1.0, 0.3333, 0.4378], ["N", 0.0, 0.5, 0.424], ["N", 0.1667, 0.8333, 0.424], ["N", 0.0, 0.0, 0.424], ["N", 0.1667, 0.3333, 0.424], ["N", 0.3333, 0.6667, 0.424], ["N", 0.3333, 0.1667, 0.424], ["N", 0.5, 0.5, 0.424], ["N", 0.6667, 0.8333, 0.424], ["N", 0.5, 0.0, 0.424], ["N", 0.6667, 0.3333, 0.424], ["N", 0.8333, 0.6667, 0.424], ["N", 0.8333, 0.1667, 0.424], ["Ga", 0.0, 0.5, 0.3817], ["Ga", 0.1667, 0.8333, 0.3817], ["Ga", 0.0, 0.0, 0.3817], ["Ga", 0.1667, 0.3333, 0.3817], ["Ga", 0.3333, 0.6667, 0.3817], ["Ga", 0.3333, 0.1667, 0.3817], ["Ga", 0.5, 0.5, 0.3817], ["Ga", 0.6667, 0.8333, 0.3817], ["Ga", 0.5, 0.0, 0.3817], ["Ga", 0.6667, 0.3333, 0.3817], ["Ga", 0.8333, 0.6667, 0.3817], ["Ga", 0.8333, 0.1667, 0.3817], ["N", 0.1667, 0.6667, 0.3679], ["N", 0.3333, 1.0, 0.3679], ["N", 0.1667, 0.1667, 0.3679], ["N", 0.3333, 0.5, 0.3679], ["N", 0.5, 0.8333, 0.3679], ["N", 0.5, 0.3333, 0.3679], ["N", 0.6667, 0.6667, 0.3679], ["N", 0.8333, 1.0, 0.3679], ["N", 0.6667, 0.1667, 0.3679], ["N", 0.8333, 0.5, 0.3679], ["N", 0.0, 0.8333, 0.3679], ["N", 1.0, 0.3333, 0.3679], ["H", 0.3333, 1.0, 0.3459], ["H", 0.1667, 0.1667, 0.3459], ["H", 0.3333, 0.5, 0.3459], ["H", 0.5, 0.8333, 0.3459], ["H", 0.6667, 0.6667, 0.3459], ["H", 0.6667, 0.1667, 0.3459], ["H", 0.8333, 0.5, 0.3459], ["H", 0.0, 0.8333, 0.3459], ["H", 1.0, 0.3333, 0.3459], ["Ga", 0.0024, 0.4943, 0.9985], ["Ga", 0.1662, 0.8328, 0.0021], ["Ga", 0.9964, 0.998, 0.9998], ["Ga", 0.1744, 0.3323, 0.9986], ["Ga", 0.3367, 0.6653, 0.0006], ["Ga", 0.3366, 0.1681, 0.0022], ["Ga", 0.5075, 0.4996, 0.9994], ["Ga", 0.667, 0.8341, 0.9994], ["Ga", 0.4978, 0.9947, 0.9999], ["Ga", 0.6731, 0.3291, 0.9994], ["Ga", 0.8326, 0.6595, 0.002], ["Ga", 0.8378, 0.1628, 0.9987], ["N", 0.1669, 0.6641, 0.013], ["N", 0.3341, 0.9996, 0.0147], ["N", 0.1656, 0.1635, 0.0133], ["N", 0.3392, 0.4989, 0.0136], ["N", 0.4991, 0.8311, 0.0145], ["N", 0.5069, 0.3321, 0.0142], ["N", 0.6691, 0.6679, 0.0137], ["N", 0.8335, 0.9982, 0.0142], ["N", 0.6684, 0.1602, 0.0127], ["N", 0.8385, 0.4957, 0.0144], ["N", 0.9981, 0.8323, 0.0142], ["N", 0.0056, 0.3303, 0.0132], ["Ga", 0.1662, 0.6655, 0.0557], ["Ga", 0.3341, 0.0002, 0.0565], ["Ga", 0.1658, 0.1665, 0.0559], ["Ga", 0.3342, 0.4996, 0.0558], ["Ga", 0.4999, 0.8332, 0.0562], ["Ga", 0.5018, 0.3339, 0.0561], ["Ga", 0.6665, 0.6671, 0.0559], ["Ga", 0.8331, 0.0, 0.0559], ["Ga", 0.6671, 0.1657, 0.0554], ["Ga", 0.8343, 0.499, 0.0562], ["Ga", 0.9994, 0.8337, 0.0563], ["Ga", 0.0008, 0.3328, 0.0554], ["N", 0.0, 0.5, 0.0699], ["N", 0.1667, 0.8333, 0.0699], ["N", 0.0, 0.0, 0.0699], ["N", 0.1667, 0.3333, 0.0699], ["N", 0.3333, 0.6667, 0.0699], ["N", 0.3333, 0.1667, 0.0699], ["N", 0.5, 0.5, 0.0699], ["N", 0.6667, 0.8333, 0.0699], ["N", 0.5, 0.0, 0.0699], ["N", 0.6667, 0.3333, 0.0699], ["N", 0.8333, 0.6667, 0.0699], ["N", 0.8333, 0.1667, 0.0699], ["Ga", 0.0, 0.5, 0.1122], ["Ga", 0.1667, 0.8333, 0.1122], ["Ga", 0.0, 0.0, 0.1122], ["Ga", 0.1667, 0.3333, 0.1122], ["Ga", 0.3333, 0.6667, 0.1122], ["Ga", 0.3333, 0.1667, 0.1122], ["Ga", 0.5, 0.5, 0.1122], ["Ga", 0.6667, 0.8333, 0.1122], ["Ga", 0.5, 0.0, 0.1122], ["Ga", 0.6667, 0.3333, 0.1122], ["Ga", 0.8333, 0.6667, 0.1122], ["Ga", 0.8333, 0.1667, 0.1122], ["N", 0.1667, 0.6667, 0.126], ["N", 0.3333, 1.0, 0.126], ["N", 0.1667, 0.1667, 0.126], ["N", 0.3333, 0.5, 0.126], ["N", 0.5, 0.8333, 0.126], ["N", 0.5, 0.3333, 0.126], ["N", 0.6667, 0.6667, 0.126], ["N", 0.8333, 1.0, 0.126], ["N", 0.6667, 0.1667, 0.126], ["N", 0.8333, 0.5, 0.126], ["N", 0.0, 0.8333, 0.126], ["N", 1.0, 0.3333, 0.126], ["Ga", 0.1667, 0.6667, 0.1683], ["Ga", 0.3333, 1.0, 0.1683], ["Ga", 0.1667, 0.1667, 0.1683], ["Ga", 0.3333, 0.5, 0.1683], ["Ga", 0.5, 0.8333, 0.1683], ["Ga", 0.5, 0.3333, 0.1683], ["Ga", 0.6667, 0.6667, 0.1683], ["Ga", 0.8333, 1.0, 0.1683], ["Ga", 0.6667, 0.1667, 0.1683], ["Ga", 0.8333, 0.5, 0.1683], ["Ga", 0.0, 0.8333, 0.1683], ["Ga", 1.0, 0.3333, 0.1683], ["N", 0.0, 0.5, 0.1822], ["N", 0.1667, 0.8333, 0.1822], ["N", 0.0, 0.0, 0.1822], ["N", 0.1667, 0.3333, 0.1822], ["N", 0.3333, 0.6667, 0.1822], ["N", 0.3333, 0.1667, 0.1822], ["N", 0.5, 0.5, 0.1822], ["N", 0.6667, 0.8333, 0.1822], ["N", 0.5, 0.0, 0.1822], ["N", 0.6667, 0.3333, 0.1822], ["N", 0.8333, 0.6667, 0.1822], ["N", 0.8333, 0.1667, 0.1822], ["Ga", 0.0, 0.5, 0.2244], ["Ga", 0.1667, 0.8333, 0.2244], ["Ga", 0.0, 0.0, 0.2244], ["Ga", 0.1667, 0.3333, 0.2244], ["Ga", 0.3333, 0.6667, 0.2244], ["Ga", 0.3333, 0.1667, 0.2244], ["Ga", 0.5, 0.5, 0.2244], ["Ga", 0.6667, 0.8333, 0.2244], ["Ga", 0.5, 0.0, 0.2244], ["Ga", 0.6667, 0.3333, 0.2244], ["Ga", 0.8333, 0.6667, 0.2244], ["Ga", 0.8333, 0.1667, 0.2244], ["N", 0.1667, 0.6667, 0.2383], ["N", 0.3333, 1.0, 0.2383], ["N", 0.1667, 0.1667, 0.2383], ["N", 0.3333, 0.5, 0.2383], ["N", 0.5, 0.8333, 0.2383], ["N", 0.5, 0.3333, 0.2383], ["N", 0.6667, 0.6667, 0.2383], ["N", 0.8333, 1.0, 0.2383], ["N", 0.6667, 0.1667, 0.2383], ["N", 0.8333, 0.5, 0.2383], ["N", 0.0, 0.8333, 0.2383], ["N", 1.0, 0.3333, 0.2383], ["H", 0.3333, 1.0, 0.2603], ["H", 0.1667, 0.1667, 0.2603], ["H", 0.3333, 0.5, 0.2603], ["H", 0.5, 0.8333, 0.2603], ["H", 0.6667, 0.6667, 0.2603], ["H", 0.6667, 0.1667, 0.2603], ["H", 0.8333, 0.5, 0.2603], ["H", 0.0, 0.8333, 0.2603], ["H", 1.0, 0.3333, 0.2603], ["O", 0.3252, 0.3269, 0.9027], ["O", 0.8728, 0.209, 0.9063], ["Ga", 0.9023, 0.0645, 0.9308], ["Ga", 0.2597, 0.9485, 0.8337], ["O", 0.4729, 0.6992, 0.7517], ["O", 0.4653, 0.9432, 0.747], ["Ga", 0.5349, 0.8661, 0.6655], ["O", 0.1355, 0.808, 0.8089], ["O", 0.9762, 0.6684, 0.6937], ["O", 0.4489, 0.9631, 0.9607], ["O", 0.3024, 0.033, 0.9082], ["O", 0.168, 0.5362, 0.6878], ["Ga", 0.157, 0.3039, 0.8904], ["Ga", 0.859, 0.3256, 0.9373], ["O", 0.1619, 0.3153, 0.8517], ["O", 0.7279, 0.9728, 0.7936], ["O", 0.1621, 0.3706, 0.6466], ["O", 0.8501, 0.463, 0.9139], ["Hf", 0.0017, 0.3545, 0.6713], ["O", 0.1237, 0.9475, 0.8558], ["Ga", 0.319, 0.006, 0.9472], ["Hf", 0.7174, 0.5237, 0.7719], ["O", 0.7837, 0.6761, 0.7432], ["O", 0.8461, 0.6933, 0.8573], ["Ga", 0.9776, 0.8188, 0.9484], ["O", 0.8461, 0.65, 0.9623], ["Ga", 0.2375, 0.6335, 0.8805], ["O", 0.497, 0.0039, 0.6466], ["O", 0.4447, 0.461, 0.6432], ["O", 0.3644, 0.657, 0.8533], ["Hf", 0.5099, 0.1377, 0.7385], ["O", 0.2283, 0.6672, 0.7515], ["Ga", 0.1858, 0.1181, 0.719], ["Ga", 0.8081, 0.5275, 0.6739], ["O", 0.779, 0.9278, 0.9016], ["O", 0.7116, 0.9061, 0.738], ["O", 0.4665, 0.206, 0.8594], ["O", 0.9736, 0.9784, 0.6458], ["O", 0.4799, 0.1572, 0.6962], ["Ga", 0.3911, 0.3347, 0.9403], ["O", 0.2893, 0.2707, 0.6995], ["O", 0.0789, 0.6348, 0.8689], ["Ga", 0.3257, 0.5322, 0.6667], ["O", 0.6711, 0.0237, 0.8497], ["O", 0.1706, 0.4699, 0.9048], ["O", 0.6644, 0.8363, 0.6444], ["O", 0.4972, 0.7696, 0.6994], ["Ga", 0.5267, 0.5533, 0.8249], ["Hf", 0.1287, 0.9978, 0.7797], ["O", 0.5823, 0.3165, 0.7591], ["O", 0.7422, 0.6257, 0.9098], ["O", 0.9964, 0.521, 0.6473], ["O", 0.1538, 0.8622, 0.9627], ["O", 0.1814, 0.8293, 0.6453], ["O", 0.0251, 0.4675, 0.9587], ["O", 0.5154, 0.4941, 0.7503], ["O", 0.6183, 0.1669, 0.8029], ["O", 0.5362, 0.4819, 0.9608], ["Ga", 0.9597, 0.7534, 0.8262], ["O", 0.3644, 0.4847, 0.8], ["O", 0.9443, 0.2434, 0.7109], ["O", 0.8107, 0.6571, 0.6454], ["O", 0.3462, 0.1642, 0.6468], ["Hf", 0.9276, 0.6349, 0.8899], ["O", 0.8245, 0.3711, 0.6894], ["O", 0.9628, 0.9728, 0.9589], ["O", 0.7132, 0.1796, 0.739], ["O", 0.1807, 0.218, 0.7857], ["Hf", 0.9606, 0.8096, 0.7202], ["Hf", 0.065, 0.6379, 0.7767], ["Hf", 0.1289, 0.339, 0.8122], ["O", 0.0633, 0.1179, 0.9053], ["O", 0.6521, 0.4906, 0.6952], ["Ga", 0.8191, 0.8257, 0.6583], ["O", 0.1476, 0.5263, 0.7976], ["Hf", 0.6675, 0.7154, 0.8851], ["O", 0.6463, 0.856, 0.9614], ["O", 0.5344, 0.3878, 0.807], ["O", 0.3688, 0.6933, 0.6456], ["O", 0.6675, 0.043, 0.6858], ["O", 0.3377, 0.1693, 0.9619], ["O", 0.1434, 0.9639, 0.6963], ["O", 0.2914, 0.8277, 0.6942], ["O", 0.5472, 0.3403, 0.9179], ["O", 0.392, 0.9248, 0.8513], ["O", 0.3134, 0.1307, 0.7496], ["Ga", 0.7722, 0.0663, 0.7184], ["O", 0.4518, 0.8025, 0.7999], ["Ga", 0.1283, 0.0005, 0.8928], ["Hf", 0.3063, 0.9964, 0.671], ["O", 0.0771, 0.8131, 0.7558], ["Ga", 0.1942, 0.4944, 0.9442], ["Ga", 0.4932, 0.8294, 0.8392], ["O", 0.0325, 0.0119, 0.7422], ["Ga", 0.7011, 0.482, 0.9381], ["O", 0.4439, 0.5263, 0.694], ["Ga", 0.5805, 0.8872, 0.7671], ["Ga", 0.3985, 0.9565, 0.8901], ["Ga", 0.3655, 0.7724, 0.7245], ["Ga", 0.3359, 0.6295, 0.7822], ["O", 0.8401, 0.219, 0.6446], ["O", 0.7215, 0.3438, 0.9608], ["O", 0.3125, 0.7793, 0.9078], ["O", 0.6694, 0.654, 0.7973], ["Ga", 0.7592, 0.8391, 0.8091], ["O", 0.639, 0.7723, 0.8417], ["O", 0.9292, 0.2449, 0.8123], ["Hf", 0.467, 0.3572, 0.6768], ["O", 0.648, 0.3314, 0.6478], ["O", 0.5655, 0.9985, 0.907], ["Hf", 0.3969, 0.3302, 0.7732], ["Hf", 0.4935, 0.8181, 0.935], ["Ga", 0.8601, 0.3492, 0.7281], ["Ga", 0.7307, 0.0599, 0.887], ["O", 0.3357, 0.6585, 0.9601], ["O", 0.8638, 0.1704, 0.9589], ["Ga", 0.4813, 0.3469, 0.882], ["O", 0.5465, 0.516, 0.8626], ["O", 0.0183, 0.8247, 0.9101], ["Ga", 0.1332, 0.6793, 0.6734], ["O", 0.9485, 0.899, 0.8056], ["O", 0.5123, 0.6899, 0.9081], ["O", 0.8971, 0.4897, 0.753], ["O", 0.8841, 0.5995, 0.8001], ["O", 0.796, 0.8005, 0.6969], ["Ga", 0.6717, 0.1898, 0.6655], ["Hf", 0.597, 0.6652, 0.7207], ["Ga", 0.5077, 0.2143, 0.8218], ["O", 0.2239, 0.3536, 0.9588], ["O", 0.3204, 0.0867, 0.8052], ["Ga", 0.7465, 0.1249, 0.8157]]}, "definitions": "The barrier for holes is the channel's valence edge less the insulator's, and that for electrons is the insulator's conduction edge less the channel's. By our own rule, the glass's valence edge passes over one filled level for every 20 anions, which in oxides usually puts it 0.2 to 0.7 eV under the highest, and with nitrogen can put it further. Its conduction edge passes over up to as many empty levels that are spread over fewer than ten atoms.", "run_times": ["r²SCAN and HSE06 on the channel's crystal (4 atoms): 11 s on 16 vCPUs (Intel Xeon).", "melt, quench and vibrations of the glass with PET-MAD, 6 runs (114 atoms): 2,426 to 3,129 s each on 4 vCPUs (AMD EPYC).", "r²SCAN relaxation of the glass in the DFT code, 6 runs (114 atoms): 169 to 341 s each on 16 vCPUs (AMD EPYC, Intel Xeon).", "levels of the glass in the DFT code, once with HSE06 and twice with dielectric-dependent PBE0, 6 runs (114 atoms): 512 to 925 s each on 16 vCPUs (AMD EPYC, Intel Xeon).", "melt and quench of the insulator on the channel with PET-MAD, 10 runs (299 atoms): 1,456 to 3,195 s each on 16 vCPUs (AMD EPYC).", "r²SCAN relaxation of the stack in the DFT code, 10 runs (389 atoms): 411 to 1,164 s each on 16 vCPUs (AMD EPYC, Intel Xeon)."]}